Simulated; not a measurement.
{"formula": "C24H30S2Se4", "space_group": "P-1", "property": "band gap", "method": {"name": "HSE06, without phonons or spin–orbit coupling, but for the values that name the coupling", "program": "dft", "known_error": ""}, "notes": ["Coordinates of k are in the reciprocal axes of the conventional cell."], "values": {"band_gap_eV": 1.69, "gap_type": "indirect", "valence_top_at": "zone-boundary point k = (0.5, −0.5, 0)", "conduction_bottom_at": "zone-boundary point k = (0, 0, 0.5)", "least_direct_gap_eV": 1.83, "least_direct_gap_at": "zone-boundary point k = (0.5, −0.5, 0)", "band_gap_with_spin_orbit_eV": 1.69}, "structure": {"cell": {"a": 8.002, "b": 8.756, "c": 9.428, "alpha": 71.18, "beta": 71.12, "gamma": 86.2}, "sites": [["C", "2i", 0.0073, 0.4082, 0.2062], ["C", "2i", 0.0543, 0.2901, 0.4706], ["C", "2i", 0.0509, 0.4991, 0.05], ["C", "2i", 0.0963, 0.3969, 0.3181], ["C", "2i", 0.138, 0.2054, 0.7238], ["C", "2i", 0.163, 0.3081, 0.5565], ["C", "2i", 0.2256, 0.1274, 0.9694], ["C", "2i", 0.2696, 0.2367, 0.7983], ["C", "2i", 0.2899, 0.4296, 0.4673], ["C", "2i", 0.2971, 0.0431, 0.226], ["C", "2i", 0.3479, 0.1533, 0.0548], ["C", "2i", 0.4156, 0.0714, 0.3138], ["H", "2i", 0.0037, 0.2206, 0.7967], ["H", "2i", 0.0525, 0.801, 0.4798], ["H", "2i", 0.0891, 0.1465, 0.0346], ["H", "2i", 0.1403, 0.078, 0.7293], ["H", "2i", 0.1595, 0.0632, 0.2869], ["H", "2i", 0.2272, 0.0006, 0.973], ["H", "2i", 0.2681, 0.3634, 0.7941], ["H", "2i", 0.3008, 0.9166, 0.2286], ["H", "2i", 0.3457, 0.2797, 0.0521], ["H", "2i", 0.3749, 0.9953, 0.4375], ["H", "2i", 0.3871, 0.4738, 0.5027], ["H", "2i", 0.4044, 0.2169, 0.73], ["H", "2i", 0.4115, 0.1968, 0.3129], ["H", "2i", 0.4849, 0.1336, -0.0084], ["H", "2i", 0.4474, 0.9547, 0.7411], ["Se", "2i", 0.2077, 0.7216, 0.7055], ["Se", "2i", 0.2599, 0.638, 0.9502], ["S", "2i", 0.2764, 0.5217, 0.2815]], "relaxed_in": "r²SCAN+rVV10", "starting_structure": "a measured one from the Crystallography Open Database"}, "ground_state": {"method": "r²SCAN+rVV10", "program": "dft", "energy_above_hull_meV_per_atom": 127, "band_gap_eV": 1.12, "magnetic_order": "none"}, "notes_on_the_results": {"notes": ["Spin–orbit coupling doesn't change the gap in r²SCAN on this structure, and so is taken not to change HSE06's."]}, "run_times": {"this_property": ["HSE06 single point with band energies (60 atoms, 3×3×3 k-mesh, bands at 7 k-points): 18 s on 32 vCPUs (AMD EPYC).", "r²SCAN single point, 2 runs (60 atoms): 4 s (18 k-points) and 12 s (72 k-points) on 16 vCPUs (AMD EPYC).", "r²SCAN single point with band energies, 3 runs (60 atoms, 18 k-points): from 16 s (bands at 30 k-points) to 40 s (bands at 76 k-points) on 16 vCPUs (Intel Xeon), summing to 75 s.", "r²SCAN+SOC single point with band energies (60 atoms, 18 k-points, with a search for the band edges over many further k-points): 32 s on 16 vCPUs (Intel Xeon).", "Together these used 42 vCPU-minutes.", "Of these, the runs added for a study of the band edges with spin–orbit coupling (methods run: r²SCAN, r²SCAN+SOC) used 33 vCPU-minutes.", "A calculation may also rest on runs that weren't added for it."]}}